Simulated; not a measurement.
{"formula": "IrPSe", "space_group": "P2_13", "property": "effective masses", "method": {"name": "r²SCAN without spin–orbit coupling or phonons, as the bare bands' conductivity masses, averaged over each edge's carriers at 300 K", "program": "The DFT code and BoltzTraP2 26.3.1", "known_error": "In our tests against HSE06 with spin–orbit coupling, r²SCAN's mean masses were 8% off for the electrons of 12 semiconductors and 13% off for the holes of nine, which were mostly too light."}, "notes": ["The distance to the next band is the least at one k-point, among the states within 0.1 eV of the edge.", "Spin–orbit coupling on its heavy atoms can change the masses markedly.", "Coordinates of k are in the reciprocal axes of the conventional cell.", "The remaining notes are on the crystal's structure and ground state.", "The gap in r²SCAN is typically 20 to 30% too narrow, by our tests."], "caution": "The crystal's structure or ground state is in some doubt; see the notes after the results.", "structure": {"cell": {"a": 5.83}, "sites": [["Ir", "4a", 0.2642, 0.2642, 0.2642], ["P", "4a", 0.8649, 0.8649, 0.8649], ["Se", "4a", 0.6348, 0.6348, 0.6348]], "relaxed_in": "r²SCAN", "starting_structure": "a calculated one, made by putting other elements into a structure from the Materials Project or the Crystallography Open Database and relaxing it with the learned potential PET-OMat"}, "values": {"electron_mass_mₑ": 0.68, "electron_density_of_states_mass_mₑ": 0.64, "effective_density_of_conduction_states_at_300_K_per_cm3": 1.3e+19, "conduction_bottom_at": "Γ", "distance_to_the_next_conduction_band_eV": 0.56, "hole_mass_mₑ": 0.55, "hole_density_of_states_mass_mₑ": 2.9, "effective_density_of_valence_states_at_300_K_per_cm3": 1.2e+20, "valence_top_at": "near k = (0.4, 0.4, 0)", "distance_to_the_next_valence_band_eV": 0.0}, "ground_state": {"method": "r²SCAN", "program": "dft", "energy_above_hull_meV_per_atom": 18, "magnetic_order": "none"}, "notes_on_the_results": {"notes": ["The remaining notes are on the crystal's structure and ground state.", "The crystal lies 18 meV per atom above another structure of this formula, one from our own calculations in space group Pca2_1."]}, "run_times": {"this_property": ["r²SCAN single point with band energies, 2 runs (12 atoms, 54 k-points): 6 s (bands at 1 k-point) and 12 s (bands at 22 k-points) on 4 vCPUs (AMD EPYC).", "r²SCAN single point with band energies, 5 runs (12 atoms, 54 k-points): from 19 s (bands at 135 k-points) to 31 s (bands at 320 k-points) on 16 vCPUs (AMD EPYC), summing to 1.9 min.", "BoltzTraP2, band interpolation and Boltzmann transport (12 atoms, 8 bands, 624 irreducible k-points): 15 s on 4 vCPUs (AMD EPYC).", "Together these used 32 vCPU-minutes."]}}